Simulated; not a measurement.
{"formula": "Co7Sn8", "space_group": "P2/m", "property": "relaxed structure and formation energy", "method": {"name": "r²SCAN", "program": "dft", "known_error": "On magnetic metals in our tests, it missed measured formation enthalpies by 0.08 eV per atom and volumes by 2% on average. Its competing phases and elements may have used one too. Put on one zero, their energies agreed within 0.13 meV per atom in nine of ten, but about one magnetic run in fifty ended in another state."}, "notes": ["A learned potential took the relaxation's first steps, and DFT finished it. No distortion of lower symmetry was looked for, except any that an order of spins or orbitals brings, so the crystal may be unstable against one.", "The values with spin–orbit coupling rest on a further run, with no atom moved and the spins started along c. All the others leave it out.", "The hull is built from a list of measured and predicted phases of these elements, in the same method. Most of those were relaxed by a learned potential and then loosely by DFT, which in a few left the potential's cell as it was.", "In our tests the cohesive energies of 22 transition metals missed by 0.4 eV per atom on average, and a compound carries its elements' errors in proportion.", "The states at the Fermi level are averaged over about 0.1 eV.", "A label such as Co1 counts that element's sites, in the structure's order.", "The formation energy is relative to ferromagnetic fcc Co (lower in r²SCAN than its usual form) and grey Sn.", "Our list of phases has no other structure of this formula, so none was compared.", "r²SCAN puts the magnetic metals Cr, Fe and Co too low in energy beside many of their compounds, so one that has been made can seem unstable, most of all where that element is among its competing phases. In our tests, the formation energies of CoSb, Co₂P, Zr₂Co, HfCo₂, FeGe, FeSi and Cr₃Si lay about 0.1 to 0.2 eV per atom above measured ones, but those of Pt's alloys with Cr or Fe (CrPt₃, FePt, FePt₃ and Fe₃Pt) lay about as far below. r²SCAN puts grey tin, the reference for Sn, about 0.1 eV per atom too far below white tin, the metal (against the real difference in Mehl et al., arXiv:2010.07168). So a metal's formation energy can be about 0.1 eV too high for each Sn atom, as our fit to measured intermetallics also finds, with a wide scatter. That changes its energy above the hull only where elemental Sn is a competing phase.", "r²SCAN can give a metal moments that are too large, or that the real one lacks, and can choose the wrong order."], "caution": "Some of these results are doubtful; see the notes after them.", "values": {"formation_energy_eV_per_atom": 0.08, "energy_above_hull_meV_per_atom": 80, "cohesive_energy_eV_per_atom": 3.86, "band_gap_eV": 0.0, "states_at_fermi_level_per_eV_per_atom": 0.37, "unenhanced_sommerfeld_coefficient_mJ_per_K2_per_mol_of_atoms": 0.87, "density_g_per_cm3": 8.8, "volume_Å3_per_atom": 17.15, "magnetic_order": "ferromagnetic", "kind_of_order_is_decided_in_this_method": false, "net_moment_μB_per_formula_unit": 6.27, "formation_energy_with_spin_orbit_eV_per_atom": 0.082, "band_gap_with_spin_orbit_eV": 0.0, "states_at_fermi_level_with_spin_orbit_per_eV_per_atom": 0.37, "dimensions_of_bonding": 3, "is_polar": false, "nearest_neighbours_Å": {"Co–Sn": 2.5, "Co–Co": 2.51}, "neighbours": {"Co1": "6 Sn (2 at 2.53 and 4 at 2.55 Å) and 4 Co (2 at 2.63 and 2 at 2.97 Å)", "Co2": "6 Sn at 2.57 Å and 4 Co (2 at 2.63 and 2 at 2.97 Å)", "Co3": "6 Sn (2 at 2.50 and 4 at 2.57 Å) and 2 Co at 2.86 Å", "Co4": "4 Co (2 at 2.51 and 2 at 2.97 Å) and 7 Sn at 2.64 to 2.83 Å", "Co5": "3 Co (2 at 2.51 and 1 at 2.86 Å) and 7 Sn at 2.67 to 2.88 Å", "Sn1": "6 Co at 2.53 to 2.74 Å and 2 Sn at 3.04 Å", "Sn2 and Sn4": "5 Co at 2.50 to 2.83 Å and 2 Sn at 2.96 to 3.21 Å", "Sn3": "7 Co at 2.55 to 2.88 Å and 2 Sn at 3.14 and 3.21 Å"}, "lowest_mixture_of_other_formulas": [{"formula": "Sn", "share_of_atoms": 0.533}, {"formula": "Co", "share_of_atoms": 0.467}], "energy_above_that_mixture_meV_per_atom": 80}, "structure": {"cell": {"a": 5.259, "b": 4.013, "c": 12.394, "beta": 100.49}, "sites": [["Co", "1a", 0, 0, 0], ["Co", "1d", 0.5, 0, 0], ["Co", "1f", 0, 0.5, 0.5], ["Co", "2m", 0.3432, 0, 0.2182], ["Co", "2n", 0.134, 0.5, 0.2862], ["Sn", "2m", 0.1669, 0, 0.8208], ["Sn", "2m", 0.2355, 0, 0.4341], ["Sn", "2n", 0.2774, 0.5, 0.073], ["Sn", "2n", 0.349, 0.5, 0.6671]], "relaxed_in": "r²SCAN", "before_relaxation": {"source": "a guess, made by putting other elements into another crystal's structure, and relaxing or resizing it with learned potentials", "space_group": "P2/m", "cell": {"a": 5.197, "b": 4.056, "c": 12.216, "beta": 100.84}, "sites": [["Co", "1a", 0, 0, 0], ["Co", "1d", 0.5, 0, 0], ["Co", "1f", 0, 0.5, 0.5], ["Co", "2m", 0.3522, 0, 0.2127], ["Co", "2n", 0.1229, 0.5, 0.2885], ["Sn", "2m", 0.1609, 0, 0.8175], ["Sn", "2m", 0.2306, 0, 0.4282], ["Sn", "2n", 0.2783, 0.5, 0.0764], ["Sn", "2n", 0.3627, 0.5, 0.6684]]}}, "notes_on_the_results": {"notes": ["The relaxed crystal is itself among the listed phases, one built by analogy with a form of Ni₇Sn₈.", "The magnetic order is undecided, since the lowest states are too close to rank with confidence."]}, "run_times": {"relaxation_and_ground_state": ["The learned potential PET-OMat, first guess at the structure, which DFT may not use (15 atoms): 12 s on 4 vCPUs (AMD EPYC).", "r²SCAN single point (15 atoms, 40 k-points, spin-polarised): 7.9 min on 4 vCPUs (AMD EPYC).", "r²SCAN single point, 16 runs (spin-polarised, light settings): from 67 s (15 atoms, 192 k-points) to 24 min (30 atoms, 96 k-points) on 16 vCPUs (AMD EPYC), summing to 93 min.", "r²SCAN single point, 2 runs (30 atoms, spin-polarised): 8.1 min (96 k-points, light settings) and 15 min (168 k-points) on 32 vCPUs (AMD EPYC).", "r²SCAN relaxation, 2 runs (spin-polarised): 39 s (15 atoms, 144 k-points, 9 steps) and 3.1 min (30 atoms, 96 k-points, 8 steps) on 16 vCPUs (AMD EPYC).", "r²SCAN single point, 24 runs: from 16 s (15 atoms, 192 k-points, light settings) to 2.1 min (30 atoms, 192 k-points, spin-polarised) on 16 vCPUs, summing to 25 min.", "r²SCAN relaxation, with its SCF unconverged (30 atoms, 84 k-points, spin-polarised, 1 step): 8.4 min on 16 vCPUs (AMD EPYC).", "r²SCAN relaxation (30 atoms, 84 k-points, spin-polarised, 6 steps): 28 min on 32 vCPUs (AMD EPYC).", "r²SCAN single point, with its SCF unconverged (30 atoms, 168 k-points, spin-polarised): 7.1 min on 16 vCPUs (AMD EPYC).", "r²SCAN single point with band energies (15 atoms, 384 k-points, bands at 257 k-points, spin-polarised): 89 s on 16 vCPUs (AMD EPYC).", "r²SCAN single point with density of states (15 atoms, 72 k-points, 576-point k-mesh for the density of states, spin-polarised): 33 s on 16 vCPUs (AMD EPYC).", "r²SCAN+SOC single point with density of states (15 atoms, 72 k-points, 576-point k-mesh for the density of states): 9.7 min on 16 vCPUs (AMD EPYC).", "Together these used 68 vCPU-hours."]}}